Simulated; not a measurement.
{"material": "amorphous SiO₂/largely crystalline HfO₂ with an oxide layer of 75% Eu and 25% La", "family": "dipole layers between amorphous silica and largely crystalline hafnia", "design": {"dopant": "Eu", "codopant": "La", "share": 25}, "added_cations_1e14_per_cm2": {"Eu": 5.44, "La": 1.81}, "method": "Learned potentials made this structure. NEP89 quenched the two films, and PET-MAD relaxed them, and then, with every mass set to 25 u, melted the middle of the stack at 5000 K, held it at 3200 K for 4.5 ps, cooled it to 1400 K in 9 ps and then to 100 K, and relaxed it. r²SCAN in VASP at 420 eV (PAW, Γ point, dipole correction) then relaxed it for up to 12 steps, towards 0.12 eV/Å. Atoms tagged 0 stayed where the potentials put them, and those tagged 2 moved as one body. A threshold shift is the vacuum step of a blank, which is the same stack with a layer of HfO₂, less this stack's. The learned potential is poor for open 4f shells, so it melted Y in place of Eu, and only the DFT relaxation tells the two apart. There Eu is trivalent, with its 4f electrons held in the core, so their levels are left out of the gap. Our DFT code has no PAW file of Eu, Gd or Yb with 4f in the core, so VASP calculated these cells. The undoped ones are our DFT code's.", "check_against_measurements": "This method missed its check: for six elements, differences between mean shifts were 0.32 V off, where 0.25 was allowed and predicting no change gives 0.44. That supports a large change's direction, and not its size. The other quantities are unchecked. No measured shift was compared for Eu.", "limits": "There is no silicon channel, gate metal or fixed charge, and the layer was put at the interface by hand. The potentials have no explicit long-range electrostatics. PET-MAD's energies favour large dipoles more than r²SCAN's do, so it probably exaggerates differences between layers. The slab's free faces can set its gap. The melt's height is fixed by an assumed volume for each oxide, which the added thickness mostly repeats.", "note": "This is one small glass. Its step scatters from glass to glass by 0.6 to 1.2 V, depending on the layer, so only the mean of many is a prediction. A state's shares are of its weight inside VASP's PAW spheres, and another division would give other shares.", "zero_of_the_shifts": "The blank only adds HfO₂ to HfO₂, which should shift nothing, yet its vacuum step lies 0.26 ± 0.05 V from that of the stack with no layer, for an unknown cause. So the zero of these shifts is unsure by about that much, and those from the blank were mostly more negative than the measured ones.", "threshold_shift_of_all_cells_V": {"mean": -0.453, "standard_error": 0.068, "cells": 128, "mean_from_the_stack_with_no_layer": -0.188}, "r2SCAN": {"vacuum_step_hafnia_less_silica_eV": -1.383, "slab_gap_eV": 4.384, "highest_filled_state_shares": {"O": 0.94, "Si": 0.0, "Hf": 0.0, "Eu": 0.06, "La": 0.0}, "lowest_empty_state_shares": {"O": 0.13, "Si": 0.0, "Hf": 0.86, "Eu": 0.0, "La": 0.0}, "threshold_shift_V": 0.609, "largest_force_left_eV_per_angstrom": 0.424, "dopants": {"Eu": {"effective_coordination_number": 5.18, "oxygen_bond_angstrom": 2.302, "share_of_its_oxygens_on_Si": 0.52, "share_of_its_oxygens_on_Hf": 0.48}, "La": {"effective_coordination_number": 6.29, "oxygen_bond_angstrom": 2.469, "share_of_its_oxygens_on_Si": 0.43, "share_of_its_oxygens_on_Hf": 0.64}}, "Si_O_Si_bridges": 42, "oxygens_on_one_Si": 12, "O_O_bonds": 0}, "structure_from_the_learned_potentials": {"cell_angstrom": [10.5, 10.5, 29.0], "elements": "O O O O O O Si O O O O Si O Si O O O O O O Si Si O O O Si O O Si Si O O Si O O O Si Si O O O Si O Si O Si O O O O O Si Si Si O O Si Si O Si O Si O Si O O O Si O O O Si O O O Hf O O O Hf Hf Hf O O O Hf Hf O O O O O O O O O O O Hf O O Hf O Hf O Hf O O Hf Hf O O Hf O O Hf Hf Hf O O O O O Hf Hf Hf O O O O O O Hf O O O Hf Hf O O Hf Hf O O O Eu O O O Eu La Eu O O O O O Eu Eu Eu O La O O", "tags": "10001101011011010100010001101011110100110100101110011000110110110010001012112222121121221212222111111221211221212112211222212111121221121112221211111111111111111111", "positions_angstrom": [[10.212, 5.978, 12.393], [0.661, 9.747, 8.036], [6.392, 0.08, 5.771], [7.056, 6.276, 7.661], [7.177, 2.436, 11.517], [6.86, 4.373, 9.748], [3.548, 4.322, 8.282], [5.457, 9.8, 14.066], [1.014, 5.761, 5.413], [8.791, 0.183, 11.319], [3.705, 10.462, 12.131], [2.032, 4.522, 5.712], [4.754, 9.159, 9.896], [6.334, 9.375, 9.766], [0.21, 8.219, 5.918], [8.607, 1.951, 9.29], [8.786, 9.761, 6.76], [3.35, 5.268, 9.599], [6.623, 9.384, 8.185], [3.448, 2.837, 8.93], [7.683, 5.137, 8.592], [3.724, 9.201, 11.096], [4.848, 4.446, 7.313], [6.923, 8.059, 5.835], [3.56, 4.6, 5.06], [10.153, 6.869, 9.377], [6.737, 5.044, 12.294], [0.083, 6.417, 7.824], [1.654, 10.004, 9.322], [8.781, 2.547, 7.785], [7.005, 8.327, 10.778], [2.776, 5.882, 12.127], [10.054, 9.653, 11.084], [4.222, 7.945, 12.048], [0.452, 0.403, 5.657], [1.217, 4.162, 11.027], [10.4, 6.648, 6.214], [6.131, 1.59, 6.338], [1.061, 6.51, 10.09], [0.541, 3.216, 15.936], [1.228, 3.154, 5.263], [2.126, 5.464, 10.672], [7.602, 1.926, 6.897], [0.953, 1.858, 6.224], [9.847, 8.383, 10.017], [5.069, 4.354, 5.706], [8.782, 6.007, 9.528], [2.311, 8.881, 10.349], [9.081, 3.945, 11.306], [2.431, 1.623, 6.833], [10.278, 2.245, 7.278], [10.428, 4.448, 12.013], [7.836, 1.277, 10.565], [3.51, 1.493, 8.025], [5.62, 2.829, 5.386], [5.017, 1.381, 7.492], [4.352, 0.429, 13.619], [7.463, 4.027, 11.261], [8.871, 6.285, 5.728], [3.371, 7.028, 13.12], [0.634, 0.194, 10.38], [7.275, 6.494, 6.069], [4.59, 6.511, 14.095], [1.053, 4.211, 14.688], [2.263, 4.556, 7.324], [8.531, 4.134, 7.653], [6.549, 0.434, 10.147], [10.399, 9.663, 6.59], [6.222, 5.468, 5.314], [3.064, 0.186, 8.835], [0.034, 9.169, 12.562], [7.186, 9.444, 6.65], [0.736, 0.606, 16.416], [4.013, 10.105, 23.928], [0.328, 8.675, 15.642], [9.199, 7.576, 19.785], [9.25, 2.459, 21.926], [7.51, 7.665, 23.882], [7.516, 10.108, 23.93], [5.761, 3.706, 23.51], [5.587, 2.525, 19.905], [7.512, 1.048, 22.405], [7.523, 1.524, 20.103], [9.418, 0.837, 14.525], [4.011, 2.412, 23.877], [10.293, 9.372, 17.434], [4.016, 6.293, 22.404], [9.263, 10.429, 22.116], [3.774, 9.465, 16.901], [4.01, 4.856, 23.936], [9.738, 7.264, 17.894], [2.256, 2.452, 21.925], [0.516, 4.852, 23.94], [9.258, 7.706, 21.925], [5.765, 10.43, 22.113], [6.112, 4.135, 18.818], [9.489, 0.94, 18.155], [8.793, 3.378, 17.818], [2.169, 2.562, 19.712], [4.013, 6.302, 20.196], [1.187, 8.994, 18.833], [5.765, 8.958, 23.502], [5.758, 2.456, 21.922], [4.083, 4.915, 18.339], [7.511, 4.857, 23.94], [9.482, 2.319, 19.71], [3.887, 3.68, 19.966], [0.506, 2.41, 23.881], [9.26, 3.707, 23.515], [4.134, 10.374, 18.589], [5.764, 5.177, 22.12], [3.855, 8.814, 19.824], [7.513, 6.296, 22.41], [2.344, 3.855, 17.96], [8.272, 9.549, 16.709], [2.266, 8.954, 23.503], [0.516, 6.29, 22.408], [7.492, 0.13, 18.228], [0.397, 3.706, 19.616], [2.272, 7.702, 21.918], [7.505, 2.414, 23.883], [4.02, 7.663, 23.876], [9.264, 5.18, 22.128], [2.23, 7.586, 19.701], [4.012, 1.044, 22.403], [6.778, 3.301, 17.023], [0.495, 6.578, 20.264], [2.496, 6.51, 17.922], [0.568, 1.266, 20.316], [0.521, 7.661, 23.875], [8.788, 9.387, 19.312], [2.264, 5.174, 22.118], [9.264, 8.959, 23.508], [4.051, 1.172, 20.339], [7.43, 6.72, 20.155], [0.514, 10.101, 23.934], [5.579, 7.538, 19.595], [9.599, 1.809, 16.266], [5.109, 6.691, 17.8], [2.261, 10.426, 22.114], [0.512, 1.042, 22.407], [2.262, 3.706, 23.51], [8.027, 8.082, 13.883], [5.765, 7.705, 21.918], [7.057, 4.221, 15.399], [2.728, 2.266, 16.281], [5.667, 1.355, 18.222], [2.354, 7.825, 14.072], [5.067, 1.873, 13.666], [0.972, 10.289, 14.322], [0.296, 5.16, 17.696], [7.591, 10.089, 14.685], [2.644, 3.945, 14.696], [7.478, 1.464, 16.418], [2.691, 1.284, 18.236], [6.066, 9.33, 18.782], [0.561, 5.651, 15.226], [6.517, 7.322, 12.569], [10.161, 7.336, 13.974], [3.57, 7.577, 16.17], [3.003, 0.642, 14.575], [5.184, 4.062, 14.105], [4.677, 3.669, 16.674], [0.27, 3.628, 13.391]]}, "structure_after_r2SCAN": {"cell_angstrom": [10.5, 10.5, 29.0], "elements": "O O O O O O Si O O O O Si O Si O O O O O O Si Si O O O Si O O Si Si O O Si O O O Si Si O O O Si O Si O Si O O O O O Si Si Si O O Si Si O Si O Si O Si O O O Si O O O Si O O O Hf O O O Hf Hf Hf O O O Hf Hf O O O O O O O O O O O Hf O O Hf O Hf O Hf O O Hf Hf O O Hf O O Hf Hf Hf O O O O O Hf Hf Hf O O O O O O Hf O O O Hf Hf O O Hf Hf O O O Eu O O O Eu La Eu O O O O O Eu Eu Eu O La O O", "tags": "10001101011011010100010001101011110100110100101110011000110110110010001012112222121121221212222111111221211221212112211222212111121221121112221211111111111111111111", "positions_angstrom": [[10.214, 5.634, 12.337], [0.661, 9.747, 8.036], [6.392, 0.08, 5.771], [7.056, 6.276, 7.661], [7.028, 2.315, 11.423], [6.807, 4.336, 9.687], [3.548, 4.322, 8.282], [5.548, 9.178, 13.596], [1.014, 5.761, 5.413], [8.728, 0.08, 11.253], [3.739, 10.092, 11.901], [2.032, 4.522, 5.712], [4.738, 8.845, 9.679], [6.294, 9.23, 9.733], [0.21, 8.219, 5.918], [8.532, 1.849, 9.251], [8.786, 9.761, 6.76], [3.316, 5.282, 9.556], [6.623, 9.384, 8.185], [3.448, 2.837, 8.93], [7.683, 5.137, 8.592], [3.69, 8.843, 10.863], [4.848, 4.446, 7.313], [6.923, 8.059, 5.835], [3.56, 4.6, 5.06], [10.134, 6.818, 9.361], [6.678, 4.824, 12.253], [0.083, 6.417, 7.824], [1.657, 9.964, 9.299], [8.781, 2.547, 7.785], [6.974, 8.214, 10.759], [2.647, 5.376, 12.037], [9.979, 9.522, 11.027], [4.071, 7.498, 11.73], [0.452, 0.403, 5.657], [1.06, 3.943, 10.672], [10.4, 6.648, 6.214], [6.131, 1.59, 6.338], [0.995, 6.427, 10.135], [0.621, 2.69, 15.653], [1.228, 3.154, 5.263], [2.009, 5.257, 10.536], [7.602, 1.926, 6.897], [0.953, 1.858, 6.224], [9.792, 8.344, 9.875], [5.069, 4.354, 5.706], [8.777, 5.945, 9.548], [2.272, 8.688, 10.116], [9.006, 3.713, 11.197], [2.431, 1.623, 6.833], [10.278, 2.245, 7.278], [10.407, 4.138, 11.833], [7.73, 1.151, 10.503], [3.51, 1.493, 8.025], [5.62, 2.829, 5.386], [5.017, 1.381, 7.492], [4.492, -0.094, 13.366], [7.4, 3.878, 11.169], [8.871, 6.285, 5.728], [3.236, 6.637, 12.851], [0.666, 0.047, 10.462], [7.275, 6.494, 6.069], [4.326, 6.133, 13.954], [1.221, 3.69, 14.446], [2.263, 4.556, 7.324], [8.531, 4.134, 7.653], [6.426, 0.283, 10.188], [10.399, 9.663, 6.59], [6.222, 5.468, 5.314], [3.064, 0.186, 8.835], [-0.162, 8.854, 12.456], [7.186, 9.444, 6.65], [0.817, 0.045, 16.201], [4.074, 9.285, 23.61], [0.753, 8.027, 15.646], [9.272, 6.866, 19.47], [9.31, 1.638, 21.609], [7.57, 6.845, 23.565], [7.576, 9.288, 23.613], [5.821, 2.886, 23.193], [5.643, 1.705, 19.594], [7.573, 0.228, 22.088], [7.578, 0.732, 19.785], [9.593, 0.456, 14.266], [4.072, 1.592, 23.56], [10.412, 8.824, 17.282], [4.076, 5.472, 22.087], [9.323, 9.608, 21.799], [3.733, 8.737, 16.602], [4.071, 4.036, 23.618], [9.792, 6.56, 17.593], [2.316, 1.632, 21.608], [0.576, 4.032, 23.623], [9.318, 6.886, 21.607], [5.825, 9.609, 21.796], [6.193, 3.348, 18.588], [9.555, 0.286, 17.905], [8.882, 2.732, 17.554], [2.246, 1.786, 19.439], [4.079, 5.532, 19.946], [1.196, 8.252, 18.706], [5.826, 8.137, 23.185], [5.819, 1.636, 21.605], [4.171, 4.207, 18.143], [7.571, 4.037, 23.622], [9.541, 1.583, 19.465], [3.972, 2.879, 19.71], [0.566, 1.59, 23.563], [9.32, 2.887, 23.197], [4.226, 9.594, 18.25], [5.825, 4.356, 21.803], [3.937, 8.038, 19.486], [7.573, 5.476, 22.093], [2.428, 3.13, 17.746], [8.522, 9.005, 16.348], [2.327, 8.134, 23.186], [0.577, 5.47, 22.09], [7.568, -0.597, 17.897], [0.478, 2.926, 19.373], [2.332, 6.881, 21.601], [7.566, 1.594, 23.566], [4.08, 6.843, 23.558], [9.324, 4.36, 21.811], [2.305, 6.831, 19.468], [4.073, 0.223, 22.085], [6.852, 2.668, 16.765], [0.537, 5.788, 19.946], [2.525, 5.75, 17.756], [0.618, 0.492, 20.019], [0.582, 6.84, 23.557], [8.864, 8.688, 18.983], [2.325, 4.354, 21.8], [9.324, 8.139, 23.191], [4.143, 0.348, 20.037], [7.528, 5.981, 19.844], [0.574, 9.281, 23.616], [5.663, 6.797, 19.292], [9.723, 1.256, 16.054], [5.242, 5.864, 17.644], [2.321, 9.606, 21.797], [0.572, 0.222, 22.09], [2.322, 2.886, 23.193], [8.023, 7.708, 13.775], [5.826, 6.885, 21.601], [7.123, 3.611, 15.154], [2.906, 1.622, 16.052], [5.728, 0.595, 17.874], [2.128, 7.537, 13.586], [5.28, 1.288, 13.63], [1.139, 9.748, 14.085], [0.364, 4.452, 17.538], [7.681, 9.8, 14.3], [2.78, 3.297, 14.384], [7.586, 0.856, 16.142], [2.774, 0.535, 17.99], [6.159, 8.569, 18.41], [0.947, 5.177, 15.05], [6.387, 7.113, 12.536], [10.068, 6.898, 13.994], [2.884, 6.962, 15.836], [3.193, 0.005, 14.387], [5.22, 3.587, 13.897], [4.775, 3.023, 16.421], [0.379, 3.264, 13.123]]}, "run_times": ["melt and quench of 2 cells with the learned potential PET-MAD, 64 runs (164 atoms): 1,841 to 7,386 s each on 4 vCPUs (AMD EPYC, Intel Xeon).", "r²SCAN relaxation in VASP, 128 runs (164 atoms): 1,684 to 7,032 s each on 16 vCPUs (AMD EPYC, Intel Xeon).", "HSE06 single point in VASP, 4 runs (164 atoms): 1,469 to 5,395 s each on 16 vCPUs (AMD EPYC, Intel Xeon)."]}